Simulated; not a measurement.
{"property": "adsorption energy", "adsorbate": "Pt(MeCp)Me3", "adsorbate_name": "trimethyl(methylcyclopentadienyl)platinum", "adsorbate_formula": "C9H16Pt", "surface": "bare NiAl(110)", "series": ["Adsorption of Pt(MeCp)Me3 on bare silicides and aluminides, changing the compound"], "definition": "The energy of the slab with one adsorbate, less those of the relaxed clean slab and the free adsorbate, so that a negative one means binding. It has no zero-point, thermal or spin–orbit term.", "method": "Plane-wave PAW DFT, with a dipole correction and Gaussian smearing of 0.2 eV, extrapolated to none. r²SCAN+rVV10 relaxed the slabs at a cutoff of 570 eV with a shifted 2×2 mesh, and their energies are single points with a Γ-centred 3×3 mesh. rev-vdW-DF2 and vdW-DF2 each relaxed the lowest structure and its references again, with no search of its own (so a looser form may be lower in it) and with the slab scaled to its own lattice, at 510 eV (570 for vdW-DF2). The free adsorbate is in a box, at Γ with 0.01 eV of smearing, relaxed from a conformer that the learned potential OrbMol chose. The DFT code's cutoffs are the middle of a smooth edge, and its single points have its search for lower electronic states. The slab's runs have no spin.", "slab": "The slab was cut from the bulk crystal, with 4 atomic layers. The lowest 2 are held at the bulk's places. Its cell has 32 Ni and 32 Al, and one adsorbate on one side, which is 1.08 per nm².", "search": "The learned potential PET-MAD with D3 and another learned potential proposed poses from 240 starts and 48 further moves. DFT took a few steps in 14 trials, and went on to relax 4. The search was for the whole molecule, and didn't look for its reactions, whose products may lie much lower. A further search with PET-MAD, from 80 more starts, let the molecule's ligands slip on its metal, and DFT's trials include its best whole poses. Starts were put in contact, so a barrier may lie between the gas and a structure here.", "known_errors": "Against 16 measured energies of NH₃ and small organic molecules on Cu, Ag, Au and Pt, r²SCAN+rVV10 failed our check. It missed them by 0.22 eV on average (31% of their mean), always binding too strongly, and changes between like cases by 0.22 eV (42%). The other methods' errors in the energies were 11% in rev-vdW-DF2, 34% in vdW-DF2 and 55% in RPBE (4 cases). None of those adsorbates had Pt. Against the RPA on its own structures, on Cu, Ru, Mo and TiN, r²SCAN+rVV10 bound molecules more strongly by 0.42 eV on average (44%, in 38 cases), and atoms and radicals by 0.45 eV (12%, in 17). rev-vdW-DF2 did so by 21% and 13%. In 70 random cases, two searches that were at least as thorough as this one differed by over 0.05 eV in five (by up to 1.2 eV, or about 50%), and in a sixth only one of them found a minimum with the molecule whole. So a lower structure is missed in a few per cent or more. In 25 cases, 1.3 to 2 times the area moved the energy by 0.02 eV on average (1%), and 0.19 at most. On ten metallic faces two more held layers moved CO's and O's energies by 0.06 eV on average (2%), and by 0.13 at most.", "adsorption_energy_eV": {"r²SCAN+rVV10": -0.71, "rev-vdW-DF2": -0.64, "vdW-DF2": -0.52}, "agreement": "The 3 functionals agree on the sign. They span 0.19 eV, or 27% of r²SCAN+rVV10's value.", "log10_of_the_desorption_rate_per_s": {"about": "Only an estimate, which takes the binding energy for the barrier. Its prefactor of 1e16 per second is assumed, and could be off by two or three powers of ten. Each 0.1 eV of error in the energy is about another, and r²SCAN+rVV10 mostly binds too strongly, so the true rate is probably higher, and may lie outside the range. A reaction may come first.", "150 °C": {"r²SCAN+rVV10": 8, "range_over_the_functionals": [8, 10]}, "300 °C": {"r²SCAN+rVV10": 10, "range_over_the_functionals": [10, 11]}}, "in_r²SCAN+rVV10": {"geometry": {"about": "A bond here is a distance within 0.4 Å of the sum of two covalent radii, or 0.3 Å with H.", "binding": "No atom of it is within bonding distance of the surface, and it has no ordinary hydrogen bond.", "pair_that_comes_nearest_to_a_bond_ang": {"adsorbate H to surface Ni": 2.74}, "height_of_its_lowest_C_over_the_outermost_Al_and_Ni_ang": 3.17, "its_most_changed_bonds_free_and_adsorbed_ang": {"Pt–C": [[2.327, 2.351], [2.332, 2.351], [2.349, 2.364], [2.325, 2.336]], "C–C": [[1.421, 1.433], [1.428, 1.421], [1.431, 1.437], [1.413, 1.417]]}, "largest_move_in_the_slab_but_for_H_ang": {"Al": 0.01}, "shortest_distance_to_its_periodic_images_ang": 4.6}, "parts_of_the_energy_eV": {"straining_the_slab": 0.0, "straining_the_adsorbate": 0.01, "between_its_periodic_images_without_the_slab": -0.01, "joining_the_two_in_those_shapes": -0.71}, "rVV10's_term_within_the_whole_eV": -0.47, "bader_charges_e": {"net_on_the_adsorbate's_atoms": 0.01}, "dipole_of_the_free_adsorbate_debye": 1.8, "work_function_clean_and_covered_eV": [4.87, 4.52], "d_band_centre_of_the_clean_site_from_the_fermi_level_eV": {"Ni": -1.65}, "structure": {"about": "In Å, from the slab's nearest atom, with z along the outward normal.", "cell_ang": [[11.43, 0.0, 0.0], [-5.715, 8.082, 0.0], [0.0, 0.0, 27.0]], "adsorbate": ["Pt 2.94 1.93 5.40", "C 3.17 0.55 3.51", "C 1.82 0.98 3.55", "C 0.62 0.11 3.71", "C 1.81 2.40 3.40", "C 3.16 2.84 3.27", "C 4.01 1.70 3.33", "H 3.51 -0.47 3.58", "H -0.13 0.57 4.35", "H 0.89 -0.86 4.13", "H 0.15 -0.07 2.73", "H 0.93 3.03 3.38", "H 3.49 3.86 3.14", "H 5.09 1.71 3.28", "C 1.62 1.29 6.83", "H 0.71 1.89 6.75", "H 2.02 1.39 7.84", "H 1.39 0.24 6.64", "C 3.06 3.67 6.48", "H 2.31 4.36 6.09", "H 4.05 4.10 6.36", "H 2.87 3.50 7.54", "C 4.39 1.23 6.68", "H 5.37 1.47 6.25", "H 4.32 1.69 7.66", "H 4.29 0.15 6.78"], "nearest_atoms_of_the_slab": ["Ni 0.00 0.00 0.00", "Al 4.29 2.02 0.20", "Ni 2.86 4.04 0.00", "Al 1.42 2.02 0.20", "Al 1.43 -2.02 0.18", "Ni 2.85 0.00 0.00", "Al -1.43 -2.02 0.18", "Ni 0.00 4.04 0.00", "Al -1.43 2.02 0.19", "Al 7.15 2.02 0.19", "Ni 5.72 0.00 0.00", "Al 4.29 -2.02 0.19", "Ni 5.71 4.04 0.00"]}}, "as_the_other_functionals_relaxed_it": {"rev-vdW-DF2": {"lattice_longer_by_percent": 0.8, "distance_from_its_H_to_Ni_ang": 2.75}, "vdW-DF2": {"lattice_longer_by_percent": 2.8, "distance_from_its_H_to_Ni_ang": 2.99}}, "orbital_levels_from_the_vacuum_eV": {"about": "An empty level within 1.2 eV of the vacuum is left out.", "r²SCAN+rVV10": {"free_adsorbate": {"highest_filled": -5.28}}}, "runs_below": "They are those on the slab with its adsorbate, and any that ran out of memory. The references' had like inputs, and are left out with their warnings. The first steps were stopped after six on purpose, which the DFT code can call a failure.", "run_times": ["relaxations with a learned potential, and not DFT (90 atoms): 29 s on one shared H100.", "search for poses with the learned potential PET-MAD-S 1.6.0 and D3, 2 runs (90 atoms): 1,153 to 1,702 s each on 16 vCPUs (AMD EPYC).", "r²SCAN+rVV10 first steps from several poses in the DFT code, 4 runs (90 atoms): 454 to 1,156 s each on 8 vCPUs (AMD EPYC, Intel Xeon).", "r²SCAN+rVV10 relaxation, 6 runs (90 atoms): 179 to 1,287 s each on 8 vCPUs (AMD EPYC, Intel Xeon).", "r²SCAN+rVV10 single point (90 atoms): 782 s on 8 vCPUs (Intel Xeon).", "rev-vdW-DF2 relaxation (90 atoms): 407 s on 8 vCPUs (AMD EPYC).", "rev-vdW-DF2 single point (90 atoms): 94 s on 8 vCPUs (AMD EPYC).", "vdW-DF2 relaxation (90 atoms): 260 s on 8 vCPUs (AMD EPYC).", "vdW-DF2 single point (90 atoms): 106 s on 8 vCPUs (AMD EPYC)."]}